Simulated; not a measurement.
{"formula": "BaTmCo4O7", "space_group": "P1", "property": "a calculation that gave no result", "of": {"calculation": "the spins' linear response", "settings": {"transition": "Curie", "functional": "r2SCAN"}}, "method": {"name": "the spins' linear response, for the crystal as relaxed in r²SCAN+U (U = 2.3 eV on Co)", "program": "our DFT code"}, "notes": ["The remaining notes are on the crystal's structure and ground state.", "Tm is calculated as trivalent, with its 4f electrons held in the core, so their moment and levels are left out. Its PAW file is pslibrary's, regenerated with an added f projector that was set by agreement with VASP.", "Tm's empty 4f level may really lie below the conduction band, and narrow the gap.", "In our tests on oxides, the gap in r²SCAN with a U missed measured ones by 0.5 eV on average, and was about as often too wide as too narrow.", "r²SCAN+U can choose the wrong magnetic order, or give one to a crystal that really has none.", "With a U, an order of the d orbitals can distort a crystal far more than it really does."], "caution": "The crystal's structure or ground state is in some doubt; see the notes after the results.", "structure": {"cell": {"a": 6.261, "b": 6.269, "c": 10.239, "alpha": 90.42, "beta": 90.29, "gamma": 119.84}, "sites": [["Ba", "1a", 0, 0, 0], ["Ba", "1a", 0.3286, 0.6712, 0.5043], ["Tm", "1a", 0.002, 0.996, 0.6235], ["Tm", "1a", 0.3235, 0.679, 0.1242], ["Co", "1a", 0.012, 0.4918, 0.8132], ["Co", "1a", 0.3229, 0.1594, 0.3143], ["Co", "1a", 0.4846, 0.9973, 0.8141], ["Co", "1a", 0.5114, 0.5213, 0.8203], ["Co", "1a", 0.6588, 0.338, 0.5615], ["Co", "1a", 0.6691, 0.3325, 0.0627], ["Co", "1a", 0.8156, 0.6837, 0.3144], ["Co", "1a", 0.8526, 0.1856, 0.3165], ["O", "1a", 0.0023, 0.4374, 0.0019], ["O", "1a", 0.1347, 0.8364, 0.2314], ["O", "1a", 0.1596, 0.8127, 0.7372], ["O", "1a", 0.1806, 0.3681, 0.269], ["O", "1a", 0.2035, 0.3433, 0.7459], ["O", "1a", 0.3263, 0.1063, 0.5], ["O", "1a", 0.4386, 0.0013, 0.0008], ["O", "1a", 0.5488, 0.5536, 0.0013], ["O", "1a", 0.6608, 0.8714, 0.2527], ["O", "1a", 0.6655, 0.3441, 0.7557], ["O", "1a", 0.6705, 0.3368, 0.2562], ["O", "1a", 0.6911, 0.8518, 0.7663], ["O", "1a", 0.7676, 0.671, 0.5018], ["O", "1a", 0.8768, 0.2136, 0.5013]], "relaxed_in": "r²SCAN+U (U = 2.3 eV on Co)", "starting_structure": "a calculated one from the Open Quantum Materials Database"}, "ground_state": {"method": "r²SCAN+U", "program": "our DFT code", "energy_above_hull_meV_per_atom": 3, "magnetic_order_without_4f_moments": "ferrimagnetic", "kind_of_order_is_decided_in_this_method": false}, "notes_on_the_results": {"notes": ["The calculation in r²SCAN gave no ordering temperature. The response leaves out the U with which the crystal was relaxed. In this calculation its electrons settled in a metallic state, which is probably not their lowest, so there are no values.", "The remaining notes are on the crystal's structure and ground state.", "The crystal's relaxation began in space group Cc with 26 atoms in the primitive cell, and didn't keep that symmetry.", "The magnetic order is undecided, since the lowest states are too close to rank with confidence. Its opposed Co moments are equal, as in an antiferromagnet, and it counts as ferrimagnetic only because no symmetry relates their sites."]}, "run_times": {"this_calculation": ["Our DFT code, r²SCAN single point (26 atoms, 60 k-points, spin-polarised, light settings): 74 s on 16 vCPUs (AMD EPYC)."]}}